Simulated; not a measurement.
{"formula": "NaSb", "space_group": "P2_1/c", "property": "relaxed structure and ground state", "method": {"name": "rev-vdW-DF2", "program": "VASP 6.6.1", "in_general": "The crystal is relaxed with density functional theory in VASP, a plane-wave PAW code, using rev-vdW-DF2, a nonlocal van der Waals functional, with spin. DFT starts from a learned potential's guess (PET-MAD or PET-OMat) where that lies near the starting structure, and from the starting structure too where the guess goes far. A few collinear magnetic orders are tried wherever a moment survives, and the relaxation keeps the starting symmetry unless such an order lowers it. All this is at 0 K, for perfectly ordered crystals, without zero-point energy, spin–orbit coupling or a Hubbard U. VASP gives the energies, forces and stresses, and our own optimiser moves the atoms and the cell, with the stress corrected for the finite cutoff."}, "structure": {"cell": {"a": 6.761, "b": 6.34, "c": 12.427, "beta": 117.16}, "sites": [["Na", "4e", 0.2306, 0.0961, 0.3263], ["Na", "4e", 0.2324, 0.6637, 0.5424], ["Sb", "4e", 0.2879, 0.1624, 0.6024], ["Sb", "4e", 0.3054, 0.5938, 0.2986]], "relaxed_in": "rev-vdW-DF2", "starting_structure": "a measured one from the Crystallography Open Database", "before_relaxation": {"space_group": "P2_1/c", "cell": {"a": 6.8, "b": 6.34, "c": 12.48, "beta": 117.6}, "sites": [["Na", "4e", 0.2108, 0.1108, 0.3251], ["Na", "4e", 0.2179, 0.6725, 0.5409], ["Sb", "4e", 0.2932, 0.1599, 0.6051], ["Sb", "4e", 0.3076, 0.6006, 0.2954]]}}, "values": {"volume_Å3_per_atom": 29.62, "density_g_per_cm3": 4.06, "formation_energy_eV_per_atom": -0.338, "band_gap_eV": 0.37, "least_direct_gap_eV": 0.58, "magnetic_order": "none"}, "measured": ["Measured at an unlisted temperature: a = 6.800 Å, b = 6.340 Å, c = 12.480 Å and β = 117.60° (Wyckoff, Crystal Structures, volume 1, 1963; COD 9008950). The relaxed volume is 0.6% smaller. In the measured cell, the relaxed fractional coordinates put every atom within 0.16 Å of its measured place."], "notes_on_the_results": {"notes": ["Relaxed NaSb: space group P2_1/c, 16 atoms in the primitive cell, 29.62 Å³ per atom, 4.06 g/cm³", "Neighbours: Na1 has 6 Sb at 3.23 to 3.38 Å and 3 Na (1 at 3.57, 1 at 3.83 and 1 at 3.90 Å). Na2 has 6 Sb at 3.23 to 3.36 Å and 4 Na at 3.50 to 3.90 Å. Sb1 has 2 Sb at 2.89 Å (106° apart) and 6 Na at 3.23 to 3.38 Å. Sb2 has 2 Sb at 2.89 Å (109° apart) and 6 Na at 3.23 to 3.36 Å.", "DFT ends in this structure both from the starting structure and from a learned potential's guess.", "Formation energy: −0.338 eV per atom, from bcc Na (space group Im-3m) and rhombohedral Sb (space group R-3m).", "Magnetism: no moments survive from a start with parallel spins.", "Band gap (rev-vdW-DF2): 0.37 eV, indirect, from a point near k = (0.5, 0.4, 0) to a point near k = (0.28, 0, −0.05). The least direct gap is 0.58 eV, at a point near k = (0.5, 0.4, 0). Here k is in the reciprocal axes of the conventional cell."]}, "run_times": {"this_calculation": ["VASP, rev-vdW-DF2 single point, 3 runs (16 atoms): from 52 s (12 k-points, spin-polarised, light settings) to 1.7 min (48 k-points) on 32 vCPUs, summing to 3.6 min.", "The learned potential PET-OMat, finite-difference Hessian to precondition DFT's relaxation, 2 runs (16 atoms): 11 to 12 s each on 4 vCPUs (AMD EPYC).", "VASP, rev-vdW-DF2 relaxation, 2 runs (16 atoms): 4.0 min (24 k-points, 5 steps) and 4.8 min (12 k-points, 7 steps) on 32 vCPUs.", "VASP, rev-vdW-DF2 single point with band energies (16 atoms, 48 k-points, bands at 186 k-points): 10 min on 32 vCPUs (AMD EPYC).", "Together these used 12 vCPU-hours."]}}